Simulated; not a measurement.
{"formula": "AcP3N6", "space_group": "Ibam", "property": "band gap", "method": {"name": "HSE06, without phonons or spin–orbit coupling, but for the values that name the coupling", "program": "dft", "known_error": "In our tests on 150 semiconductors to which it gave 1 to 4 eV, HSE06 missed the measured gap by 0.3 eV on average, and was up to about 1 eV too narrow in ionic ones."}, "notes": ["HSE06's band edges were sought on its k-mesh, at points where the ground state's bands lie at or near their edges, and where its own levels pointed to a narrower gap. So a place that symmetry doesn't fix is usually taken from those bands, and is only rough.", "The change that spin–orbit coupling makes to the gap is from HSE06 made self-consistent with it.", "Coordinates of k are in the reciprocal axes of the conventional cell."], "values": {"band_gap_eV": 2.79, "gap_type": "indirect", "valence_top_at": "near k = (0, 0.63, 0)", "conduction_bottom_at": "Γ", "least_direct_gap_eV": 3.05, "least_direct_gap_at": "near k = (0, 0.2, 0)", "band_gap_with_spin_orbit_eV": 2.79, "least_direct_gap_with_spin_orbit_eV": 3.05}, "structure": {"cell": {"a": 6.945, "b": 9.472, "c": 8.795}, "sites": [["Ac", "4a", 0, 0, 0.25], ["P", "4b", 0.5, 0, 0.25], ["P", "8j", 0.1095, 0.3174, 0], ["N", "8j", 0.0513, 0.1624, 0], ["N", "16k", 0.1487, 0.4065, 0.1503]], "relaxed_in": "r²SCAN", "starting_structure": "a calculated one from the Alexandria database"}, "ground_state": {"method": "r²SCAN", "program": "dft", "energy_above_hull_meV_per_atom": 192, "band_gap_eV": 1.93, "band_gap_with_spin_orbit_eV": 1.94, "magnetic_order": "none"}, "run_times": {"this_property": ["HSE06 single point with band energies (20 atoms, 45 k-points, bands at 5 k-points): 22 s on 32 vCPUs (AMD EPYC).", "HSE06 single point with band energies (20 atoms, 16 k-points, bands at 2 k-points): 16 s on 16 vCPUs (AMD EPYC).", "HSE06+SOC single point with band energies (20 atoms, 16 k-points, bands at 2 k-points): 3.8 min on 32 vCPUs (AMD EPYC).", "Together these used 2.3 vCPU-hours."]}}